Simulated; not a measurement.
{"formula": "Mg2GaPN4", "space_group": "Pmn2_1", "property": "refractive index and optical absorption", "method": {"name": "r²SCAN by independent particles, moved to HSE06's gap, without excitons, local fields, phonons or spin–orbit coupling", "program": "dft", "known_error": "In our tests on 54 crystals with direct gaps over 1.2 eV, it missed the refractive index measured below the gap by 3% on average, while Abbe numbers were about a quarter too high, and absorption near the edge was often only half the measured."}, "notes": ["The remaining notes are on the crystal's structure and ground state.", "The gap in r²SCAN is typically 20 to 30% too narrow, by our tests."], "values": {"refractive_index_at_long_wavelengths": 2.03, "electronic_permittivity": 4.12, "refractive_index_at_589_nm": 2.07, "refractive_index_at_589_nm_by_polarisation": {"along a": 2.11, "along b": 2.04, "along c": 2.06}, "birefringence_at_long_wavelengths": 0.056, "birefringence_at_589_nm": 0.065, "abbe_number": 37, "onset_of_direct_absorption_at_1_per_μm_eV": 4.72, "onset_above_band_gap_eV": 0.66, "onset_of_direct_absorption_at_10_per_μm_eV": 5.59, "direct_absorption_at_589_nm_per_μm": 0, "efficiency_of_an_ideal_solar_cell_0.5_μm_thick_by_direct_absorption_percent": 0.0}, "structure": {"cell": {"a": 6.143, "b": 5.634, "c": 5.075}, "sites": [["Mg", "4b", 0.248, 0.1709, 0], ["Ga", "2a", 0, 0.3542, 0.4932], ["P", "2a", 0, 0.6643, 0.9903], ["N", "2a", 0, 0.3924, 0.1111], ["N", "2a", 0, 0.6552, 0.667], ["N", "4b", 0.2225, 0.8126, 0.089]], "relaxed_in": "r²SCAN", "starting_structure": "a calculated one from the Alexandria database"}, "ground_state": {"method": "r²SCAN", "program": "dft", "energy_above_hull_meV_per_atom": 35, "magnetic_order": "none"}, "notes_on_the_results": {"notes": ["Every transition is moved up by 0.92 eV, which makes the least direct gap 4.05 eV, as in HSE06. That is also its band gap.", "The transition across r²SCAN's least direct gap, at Γ, is forbidden or nearly so: its Kane energy 2|p|²/m is under 0.01 eV. The first transition at that point whose mean Kane energy is 1 eV or more lies 0.54 eV higher.", "Direct absorption that is under 1 per μm, but can still matter in a thick piece, begins at the least direct gap of 4.05 eV.", "Some polarisation reaches 1 per μm at 4.61 eV, and at 5.11 eV all of them do, a spread of 0.49 eV. By axis, it is first reached at 4.61 eV along a, 5.11 eV along b and 4.92 eV along c.", "Up to 11 eV, the mean ε₂, smoothed, has a peak of 5.8 at 10.3 eV.", "The onsets share the error of HSE06's gap. In our tests on crystals other than halides to which it gave 4 to 6 eV, HSE06 missed 14 measured band gaps by 0.4 eV on average, nearly always too narrow, and 28 edges of absorption by as much, either way."]}, "run_times": {"this_property": ["HSE06 single point with band energies (16 atoms, 36 k-points, bands at 1 k-point): 21 s on 16 vCPUs (AMD EPYC).", "r²SCAN single point with independent-particle optics, 2 runs (16 atoms, 96 k-points): 32 s (1 k-point for the optics, 24 empty bands) and 5.2 min (42 empty bands) on 4 vCPUs (Intel Xeon).", "Together these used 28 vCPU-minutes."]}}